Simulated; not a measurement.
{"formula": "Ca4MgSi2N6", "space_group": "Fddd", "property": "point defect", "of": {"defect": "Si on Mg's site"}, "method": {"name": "HSE06 supercell at one k-point, with the atoms held where r²SCAN left them after a search in PBEsol, and corrected for its size", "program": "VASP 6.6.1, with our DFT code for the band gap and the permittivities, and pydefect 0.10.1 for the correction"}, "notes": ["Charges from +2 to −2 were calculated, in a supercell of 78 atoms whose images lie 9.6 Å apart. There, at one mean-value k-point, away from Γ, VASP relaxed 16 defect structures with PBEsol, and then, with r²SCAN, the best at each charge that the defect held. A relaxation stops, often at its first step in the second functional, once it is predicted to gain under 4 meV more in the first or 8 meV in the second, and that gain is counted. One that runs out of steps may have up to 50 meV left. The size correction (after Kumagai and Oba) uses a static permittivity of 13 to 35 by axis.", "Only the nearest neighbours are listed, so longer bonds may be left out.", "The remaining notes are on the crystal's structure and ground state.", "The gap in r²SCAN is typically 20 to 30% too narrow, by our tests."], "caution": "Some of these results are doubtful; see the notes after them.", "values": {"host_band_gap_eV": 3.65, "stable_charges": [2, 0, -1, -2], "transition_levels": [{"charges": "+2/0", "above_valence_band_eV": 2.42, "below_conduction_band_eV": 1.23}, {"charges": "0/-1", "above_valence_band_eV": 2.98, "below_conduction_band_eV": 0.67}, {"charges": "-1/-2", "above_valence_band_eV": 3.33, "below_conduction_band_eV": 0.31}]}, "structure": {"origin_choice": 2, "cell": {"a": 7.559, "b": 9.624, "c": 19.273}, "sites": [["Ca", "16g", 0.125, 0.125, 0.2876], ["Ca", "16g", 0.125, 0.125, 0.4729], ["Mg", "8a", 0.125, 0.125, 0.125], ["Si", "16e", 0.4682, 0.125, 0.125], ["N", "16f", 0.125, 0.4852, 0.125], ["N", "32h", 0.0884, 0.371, 0.4481]], "relaxed_in": "r²SCAN", "starting_structure": "a guess, made by putting other elements into another crystal's structure, and relaxing or resizing it with learned potentials"}, "ground_state": {"method": "r²SCAN", "program": "our DFT code", "energy_above_hull_meV_per_atom": 0, "magnetic_order": "none"}, "notes_on_the_results": {"notes": ["VASP then ran HSE06 on five of the defect's structures and on the perfect cell, with the atoms held. Those are the states that were stable in r²SCAN or might become so, and the hybrid hasn't tested any other charge. The valence-band top is the perfect cell's highest level, moved by r²SCAN's step from its k-point to the true top, and the gap of 3.6 eV is HSE06's by our DFT code.", "As the Fermi level rises through the gap, the defect's charge goes from +2 to 0, then −1, then −2. (+2/0) lies 2.42 eV above the valence-band top and 1.23 eV below the conduction-band bottom. It takes more than one electron at once (negative U), and there the charge +1 lies 0.12 eV higher. (0/−1) lies 2.98 eV above the valence-band top and 0.67 eV below the conduction-band bottom. (−1/−2) lies 3.33 eV above the valence-band top and 0.31 eV below the conduction-band bottom.", "Counting from the valence-band top, the study from r²SCAN's energies, in the same gap, has (+2/0) at 2.39 eV; (0/−1) at 2.95 eV; (−1/−2) at 3.31 eV.", "At a charge of +2, it has 4 N at 1.84 Å and 2 Si at 2.52 Å, where Mg had 4 N at 2.14 Å and 2 Si at 2.59 Å. At a charge of 0, it has 2 N at 1.77 Å and 2 Si at 2.67 to 2.70 Å, where Mg had 4 N at 2.14 Å and 2 Si at 2.59 Å (of which 2 N are now 2.71 to 2.75 Å away), and lies 0.5 Å off the site. At a charge of −1, with one unpaired electron and 34% of the atoms' spin on one Si, it has 2 N at 1.84 Å and 2 Si at 2.68 Å, where Mg had 4 N at 2.14 Å and 2 Si at 2.59 Å (of which 2 N are now 2.78 Å away). At a charge of −2, it has 2 N at 1.95 Å and 2 Si at 2.68 Å, where Mg had 4 N at 2.14 Å and 2 Si at 2.59 Å (of which 2 N are now 2.76 Å away).", "HSE06 often makes so wide a gap too narrow, by a few tenths of an eV or, in the widest, by over 2 eV, so levels may lie further from one edge or both than is given, and one just inside the true gap may be missed."], "on_the_method": {"known_error": "This sort of defect wasn't checked systematically, but donors' levels deeper than 0.1 eV were 0.3 eV from measured ones on average, and anion vacancies' 0.5 eV."}}, "run_times": {"this_property": ["Our DFT code, r²SCAN single point (26 atoms, 32 k-points): 11 s on 4 vCPUs (AMD EPYC).", "Our DFT code, HSE06 single point with band energies (26 atoms, 3×3×3 k-mesh, bands at 4 k-points): 97 s on 16 vCPUs (AMD EPYC).", "Our DFT code, r²SCAN single point with band energies (26 atoms, 63 k-points, bands at 4 k-points): 18 s on 4 vCPUs (AMD EPYC).", "Our DFT code, r²SCAN DFPT Γ-point phonons, permittivity and Born charges with their ground state (26 atoms, 32 k-points, further k-points of its own for the field's response): 43 s on 16 vCPUs (AMD EPYC).", "pydefect, finite-size charge corrections, 20 runs: 3 s each on 4 vCPUs (AMD EPYC), summing to 60 s.", "Its runs, timed or not, include those on the perfect crystal, and the semilocal search for the defect's structures."]}}